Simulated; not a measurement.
{"formula": "Ag3BO3", "space_group": "R-3c", "property": "Raman spectrum", "method": {"name": "harmonic modes at Γ, from force constants, Born charges and Raman tensors by perturbation theory in r²SCAN, with Placzek's formula for a powder's areas at 532 nm and 300 K, off resonance", "program": "The DFT code, with our own scripts for the modes, their symmetries and their areas", "known_error": "In our tests on 40 insulators, half of 110 measured Raman lines were met within 1.4%, and nine in ten within 7%; the line of largest area was the one that is measured strongest in 8 of 10 crystals (whose spectra we took from memory), and no efficiency was set against a measured one."}, "notes": ["Strongest means of largest area. Widths aren't calculated, and a narrow line may stand taller.", "Only a few kinds of bond are examined in naming a mode's motion, so it may also stretch others.", "The remaining notes are on the crystal's structure and ground state.", "r²SCAN puts Cu's and Ag's filled d levels too high, so such a compound's gap is typically 0.8 to 1.5 eV too narrow, and can close."], "caution": "Some of these results are doubtful; see the notes after them.", "values": {"lines_allowed_by_symmetry": 21, "strongest_line_cm-1": 106, "strongest_line_percent_of_area": 22, "strongest_line_efficiency_1e-9_per_cm_per_sr": 84, "total_efficiency_1e-9_per_cm_per_sr": 390, "lines": [{"frequency_cm-1": 34, "symmetry": "Eg", "area_percent_of_strongest": null, "kinetic_energy_and_motion": "Ag 81%, O 16%"}, {"frequency_cm-1": 47, "symmetry": "A1g", "area_percent_of_strongest": null, "kinetic_energy_and_motion": "Ag 85%"}, {"frequency_cm-1": 53, "symmetry": "Eg", "area_percent_of_strongest": 90, "kinetic_energy_and_motion": "Ag 90%"}, {"frequency_cm-1": 59, "symmetry": "Eg", "area_percent_of_strongest": 34, "kinetic_energy_and_motion": "Ag 96%"}, {"frequency_cm-1": 67, "symmetry": "A1g", "area_percent_of_strongest": 1, "kinetic_energy_and_motion": "Ag 99%"}, {"frequency_cm-1": 70, "symmetry": "Eg", "area_percent_of_strongest": 7, "kinetic_energy_and_motion": "Ag 94%"}, {"frequency_cm-1": 98, "symmetry": "A1g", "area_percent_of_strongest": 5, "kinetic_energy_and_motion": "Ag 94%"}, {"frequency_cm-1": 99, "symmetry": "Eg", "area_percent_of_strongest": 11, "kinetic_energy_and_motion": "Ag 63%, O 36%"}, {"frequency_cm-1": 106, "symmetry": "Eg", "area_percent_of_strongest": 100, "kinetic_energy_and_motion": "O 52%, Ag 46%"}, {"frequency_cm-1": 128, "symmetry": "Eg", "area_percent_of_strongest": 14, "kinetic_energy_and_motion": "Ag 63%, O 35%"}, {"frequency_cm-1": 163, "symmetry": "A1g", "area_percent_of_strongest": 3, "kinetic_energy_and_motion": "O 87%; shifts BO₃ groups"}, {"frequency_cm-1": 229, "symmetry": "Eg", "area_percent_of_strongest": 18, "kinetic_energy_and_motion": "O 59%, Ag 40%"}, {"frequency_cm-1": 308, "symmetry": "Eg", "area_percent_of_strongest": 86, "kinetic_energy_and_motion": "O 82%, B 17%; shifts BO₃ groups"}, {"frequency_cm-1": 399, "symmetry": "Eg", "area_percent_of_strongest": 5, "kinetic_energy_and_motion": "O 64%, Ag 22%; stretches Ag–O"}, {"frequency_cm-1": 449, "symmetry": "A1g", "area_percent_of_strongest": 2, "kinetic_energy_and_motion": "O 67%, Ag 17%, B 17%; stretches Ag–O"}, {"frequency_cm-1": 610, "symmetry": "Eg", "area_percent_of_strongest": 65, "kinetic_energy_and_motion": "O 94%; bends BO₃ groups"}, {"frequency_cm-1": 643, "symmetry": "Eg", "area_percent_of_strongest": 3, "kinetic_energy_and_motion": "O 91%; bends BO₃ groups"}, {"frequency_cm-1": 720, "symmetry": "A1g", "area_percent_of_strongest": 5, "kinetic_energy_and_motion": "B 73%, O 27%; bends BO₃ groups"}, {"frequency_cm-1": 934, "symmetry": "A1g", "area_percent_of_strongest": 11, "kinetic_energy_and_motion": "O 100%; stretches B–O symmetrically"}, {"frequency_cm-1": 1216, "symmetry": "Eg", "area_percent_of_strongest": 3, "kinetic_energy_and_motion": "B 73%, O 27%; stretches B–O antisymmetrically"}, {"frequency_cm-1": 1238, "symmetry": "Eg", "area_percent_of_strongest": 2, "kinetic_energy_and_motion": "B 73%, O 27%; stretches B–O antisymmetrically"}], "optical_modes_by_where_symmetry_allows_them": {"Raman": "7A1g + 14Eg", "infrared": "6A2u + 13Eu", "neither Raman nor infrared": "7A1u + 7A2g"}, "mean_electronic_permittivity": 5.0}, "structure": {"cell": {"a": 9.93, "c": 13.399}, "sites": [["Ag", "36f", 0.0025, 0.4945, 0.1232], ["B", "12c", 0, 0, 0.1252], ["O", "36f", 0.0093, 0.143, 0.1247]], "relaxed_in": "r²SCAN", "starting_structure": "a measured one from the Crystallography Open Database"}, "ground_state": {"method": "r²SCAN", "program": "dft", "energy_above_hull_meV_per_atom": 0, "magnetic_order": "none"}, "notes_on_the_results": {"notes": ["Its lines under 50 cm⁻¹ aren't counted among the strongest, in the shares or in the efficiencies. They lie close to the laser's own line, and their areas go nearly as the inverse square of an unsure frequency. As calculated, and in percent of the strongest line above 50 cm⁻¹, those areas are 33 at 34 and 9 at 47 cm⁻¹.", "The line at 53 cm⁻¹ is 90% as strong as the strongest, so a small error could make them change places.", "With a least direct gap of only 1.34 eV in r²SCAN, the Raman strengths are rough, and in our test a gap of 1.2 eV gave ZnO the wrong strongest line. They grow fast as a gap narrows, so any error in the gap shows in them, and a laser of 2.33 eV that is near the real gap, or above it, gives other strengths, by resonance.", "A separate calculation of its harmonic spectrum, by frozen waves, found no imaginary mode at its own wavevectors."]}, "run_times": {"this_property": ["r²SCAN DFPT Γ-point phonons, permittivity and Born charges with their ground state (28 atoms, 80 k-points, further k-points of its own for the field's response): 3.0 min on 16 vCPUs (AMD EPYC).", "r²SCAN DFPT Raman tensors and χ⁽²⁾ with their ground state (28 atoms, 4×4×4 k-mesh, further k-points of its own for the field's response): 7.8 min on 16 vCPUs (AMD EPYC).", "Together these used 2.9 vCPU-hours."]}}